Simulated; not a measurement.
{"formula": "ScCo2P2", "space_group": "P4/nmm", "property": "orbital make-up of the electronic states", "method": {"name": "r²SCAN, with Löwdin's projections of the states", "program": "our DFT code", "known_error": "In our tests on 61 crystals, our DFT code and VASP agreed within 0.05 eV on a centre and 1 point on a share nine times in ten, but another choice of orbitals often changes a share by 10 to 60% of itself, and typically moves a centre by 0.1 eV, or by 0.3 for an early metal's d and 0.7 for a metal's p."}, "notes": ["Our DFT code projects the states on free atoms' orbitals, made orthogonal by Löwdin's method, and our own script averages over energy, so counts and shares are approximate.", "A shell's centre is the mean energy of the middle 80% of its filled states, over all its element's atoms, and its marks are the means around their 10% and 90% points. Its count includes its share of the bonds, so a formally empty shell has one too.", "Energies are from the Fermi level, and states are counted down to −12 eV, or −17 for Sc 3d and P 3p. A shell may have gaps between its marks, so its centre is a mean and needn't be a level. Weight in a distant band can pull a mark far out, and the centre too.", "Densities of states are of both spins, and are converged to about 5%, except beside narrow peaks and in dips. Those at the Fermi level are averaged over about 0.1 eV, so beside a steep edge they take in its tail.", "The rest of the states lies in shells that aren't named, such as most elements' outer s, or in no orbital, as between the atoms. Most metals' empty p shells aren't projected on, so their neighbours' counts and shares take in part of that weight.", "The d shell of Sc is wide enough to take in part of the neighbours' states, so its weight in the filled states and at the Fermi level can be too high.", "The remaining notes are on the crystal's structure and ground state.", "r²SCAN puts the magnetic metals Cr, Fe and Co too low in energy beside many of their compounds, so one that has been made can seem unstable, most of all where that element is among its competing phases.", "r²SCAN can give a metal moments that are too large, or that the real one lacks, and can choose the wrong order."], "caution": "The crystal's structure or ground state is in some doubt; see the notes after the results.", "structure": {"origin_choice": 2, "cell": {"a": 3.8, "c": 8.838}, "sites": [["Sc", "2c", 0.25, 0.25, 0.2559], ["Co", "2a", 0.75, 0.25, 0], ["Co", "2c", 0.25, 0.25, 0.6178], ["P", "2b", 0.75, 0.25, 0.5], ["P", "2c", 0.25, 0.25, 0.8643]], "relaxed_in": "r²SCAN", "starting_structure": "a calculated one from the Alexandria database"}, "values": {"filled_shells": {"Sc 3d": {"electrons_per_atom": 2.0, "centre_eV": -2.62, "lower_mark_eV": -8.3, "upper_mark_eV": -0.4}, "Co 3d": {"electrons_per_atom": 8.0, "centre_eV": -2.29, "lower_mark_eV": -5.0, "upper_mark_eV": -0.8}, "P 3p": {"electrons_per_atom": 3.7, "centre_eV": -5.13, "lower_mark_eV": -7.8, "upper_mark_eV": -1.9}}, "states_at_the_fermi_level_per_eV_per_atom": 0.45, "mean_states_per_eV_per_atom_in_ranges_from_the_fermi_level": {"−1.5 to 0 eV": 0.86, "−0.3 to 0 eV": 0.53, "0 to 0.3 eV": 0.39, "0 to 1.5 eV": 0.4}, "shares_at_the_fermi_level_percent": {"Co 3d": 50, "Sc 3d": 24, "P 3p": 17, "the rest": 10}, "states_at_the_fermi_level_per_eV_per_atom_of_its_element": {"Sc 3d": 0.54, "Co 3d": 0.56, "P 3p": 0.19}}, "ground_state": {"method": "r²SCAN", "program": "our DFT code", "energy_above_hull_meV_per_atom": 71, "magnetic_order": "ferromagnetic", "kind_of_order_is_decided_in_this_method": false}, "notes_on_the_results": {"notes": ["Within 1.5 eV of the Fermi level the density of states, per eV and atom and averaged over about 0.1 eV, is highest (1.46) at −1.40 eV. It stays above half of that from −2.73 to −0.68 eV, which reaches beyond those 1.5 eV. Within 1.5 eV of the Fermi level it is lowest (0.28) at +0.90 eV.", "The remaining notes are on the crystal's structure and ground state.", "Another structure of this formula, one from OQMD in space group I4/mmm, lies 62 meV per atom below the crystal.", "The magnetic order is undecided, since the lowest states are too close to rank with confidence."]}, "run_times": {"this_property": ["Our DFT code, r²SCAN single point with density of states (10 atoms, 324 k-points, 2,312-point k-mesh for the density of states, spin-polarised): 41 s on 16 vCPUs (Intel Xeon)."]}}